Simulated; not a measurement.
{"formula": "BaAgHgF6", "space_group": "P1", "property": "magnetic ground state among collinear orders", "method": {"name": "r²SCAN", "program": "dft", "known_error": "On insulators without a U in our tests, it told rightly whether a magnet has a net moment or is an antiferromagnet in 124 of 135, missed measured ordered moments by 0.4 μB on average, and gave an order to 9 of 22 that really have none. Its competing phases and elements may have used any of our builds. Put on one zero, their energies agreed within 0.13 meV per atom in nine of ten, but about one magnetic run in fifty ended in another state."}, "notes": ["The moments are spins alone, and a site's is that within a sphere whose radius is about 0.4 of its atom's shortest bond.", "A label such as F1 counts that element's sites, in the structure's order.", "The values with spin–orbit coupling rest on a further run, with no atom moved and the spins started along c. All the others leave it out."], "caution": "Some of these results are doubtful; see the notes after them.", "structure": {"cell": {"a": 4.744, "b": 5.976, "c": 6.14, "alpha": 91.45, "beta": 111.4, "gamma": 96.02}, "sites": [["Ag", "1a", 0, 0, 0], ["Ba", "1a", 0.3286, 0.497, 0.6859], ["Hg", "1a", 0.6431, 0.9983, 0.3763], ["F", "1a", 0.389, 0.1992, 0.0051], ["F", "1a", 0.2819, 0.7332, 0.3312], ["F", "1a", 0.6387, 0.7958, 0.0334], ["F", "1a", 0.7818, 0.2789, 0.6558], ["F", "1a", 0.9233, 0.7837, 0.7001], ["F", "1a", 1.0677, 0.1747, 0.3271]], "relaxed_in": "r²SCAN", "starting_structure": "a calculated one from the Alexandria database"}, "values": {"magnetic_order": "ferromagnetic", "kind_of_order_is_decided_in_this_method": false, "net_moment_μB_per_formula_unit": 1.0, "magnetisation_T": 0.072, "site_moments_μB": {"Ag": 0.56, "F1": 0.11, "F3": 0.11, "F5": 0.1, "F6": 0.09}, "with_spin_orbit": {"sizes_of_spin_moments_μB": {"Ag": 0.56}, "net_spin_moment_μB_per_formula_unit": 0.99}, "without_it_on_the_same_k_points": {"sizes_of_spin_moments_μB": {"Ag": 0.56}, "net_spin_moment_μB_per_formula_unit": 1.0}, "list_of_orders": [{"order": "spins opposed in none of the Ag–Ag pairs at 4.74 Å, all at 5.98 Å and none at 6.14 Å", "energy_meV_per_magnetic_atom": 0.0}, {"order": "spins opposed in none of the Ag–Ag pairs at 4.74 Å, none at 5.98 Å and all at 6.14 Å", "energy_meV_per_magnetic_atom": 0.0}, {"order": "parallel spins", "energy_meV_per_magnetic_atom": 0}, {"order": "spins opposed in none of the Ag–Ag pairs at 4.74 Å, all at 5.98 Å and all at 6.14 Å", "energy_meV_per_magnetic_atom": 0.1}, {"order": "spins opposed in all of the Ag–Ag pairs at 4.74 Å, none at 5.98 Å and none at 6.14 Å", "energy_meV_per_magnetic_atom": 0.3}]}, "ground_state": {"method": "r²SCAN", "program": "dft", "energy_above_hull_meV_per_atom": 68}, "notes_on_the_results": {"notes": ["By their coarse meshes of k-points, the list's energies can be several meV off.", "The lowest orders that were compared lie within 1 meV per magnetic atom of each other, so in this method the crystal would order only below about 10 K, if at all, unless other pairs of spins couple more strongly.", "The crystal's relaxation moved far from the starting structure.", "The magnetic order is undecided, since the lowest states are too close to rank with confidence. One of them has opposed spins and no net moment, and the values are for another.", "This is the lowest state found from 13 collinear starts. The list's distances and energies, per Ag, are from rougher runs with fewer k-points, on the structure relaxed from parallel spins. With the full k-points, and relaxed only where that promised a gain, the best other state lies within 0.1 meV per Ag of it. The list leaves out further states, from +0.3 up.", "Without a U, the gap in r²SCAN of a compound with moments on an open d shell can be several times too narrow."]}}